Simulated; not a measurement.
{"formula": "CuZn2WO6", "space_group": "P1", "property": "orbital make-up of the electronic states", "method": {"name": "r²SCAN+U (U = 3 eV on Cu and 3 eV on W), with Löwdin's projections of the states", "program": "our DFT code", "known_error": "In our tests on eleven compounds of Cr to Ni, VASP's U, which acts on other orbitals than our DFT code's, gave the d states 1 to 9 points more of the valence edge, in one made the lowest empty state another band's, and moved the d states' centre up by up to 0.4 eV and the anion's p down by up to 0.6 in the five where those were compared, while another choice of orbitals often changes a share by 10 to 60% of itself."}, "notes": ["Our DFT code projects the states on free atoms' orbitals, made orthogonal by Löwdin's method, and our own script averages over energy, so counts and shares are approximate.", "A shell's centre is the mean energy of the middle 80% of its filled states, over all its element's atoms, and its marks are the means around their 10% and 90% points. Its count includes its share of the bonds, so a formally empty shell has one too.", "What a shell has below the lowest energy that is counted, as in the 2s bands of N, O and F, is left out, so its count can be short.", "In our tests against measurement (in arXiv:1505.05245 and arXiv:2007.11150), r²SCAN put the d states of Zn and Cd 1.6 to 3.2 eV too high.", "Energies are from the valence-band top, and states are counted down to −12 eV, or −17 for Zn 3d. A shell may have gaps between its marks, so its centre is a mean and needn't be a level. Weight in a distant band can pull a mark far out, and the centre too.", "The U lowers the filled states of the shell that it acts on and raises the empty ones, so these figures depend on its size.", "The shares of the highest filled and the lowest empty state are means over any states that are degenerate with them. Those within 0.3 eV can differ, since a flatter band nearby can outweigh that state.", "The rest of the states lies in shells that aren't named, such as most elements' outer s, or in no orbital, as between the atoms. Most metals' empty p shells aren't projected on, so their neighbours' counts and shares take in part of that weight.", "These states are calculated without spin–orbit coupling, which would split W 5d.", "The remaining notes are on the crystal's structure and ground state.", "In our tests on ten oxides and oxychlorides of divalent Cu, the gap in r²SCAN with a U missed measured ones by 0.4 eV on average, and was from 1.0 too narrow to 0.4 too wide.", "r²SCAN+U can choose the wrong magnetic order, or give one to a crystal that really has none."], "caution": "The crystal's structure or ground state is in some doubt; see the notes after the results.", "structure": {"cell": {"a": 4.943, "b": 5.342, "c": 5.318, "alpha": 63.91, "beta": 63.51, "gamma": 89.91}, "sites": [["Cu", "1a", 0, 0, 0], ["Zn", "1a", 0.2033, 0.6926, 0.5346], ["Zn", "1a", 0.75, 0.1418, 0.554], ["W", "1a", 0.4928, 0.497, 0.0029], ["O", "1a", 0.145, 0.2449, 0.1272], ["O", "1a", 0.2508, 0.7477, 0.1341], ["O", "1a", 0.4878, 0.3345, 0.3901], ["O", "1a", 0.5595, 0.7538, 0.5774], ["O", "1a", 0.7942, 0.3035, 0.825], ["O", "1a", 0.8842, 0.8109, 0.8151]], "relaxed_in": "r²SCAN+U (U = 3 eV on Cu and 3 eV on W)", "starting_structure": "a calculated one from the Materials Project"}, "values": {"filled_shells": {"Cu 3d": {"electrons_per_atom": 9.2, "centre_eV": -3.38, "lower_mark_eV": -5.7, "upper_mark_eV": -1.5}, "Zn 3d": {"electrons_per_atom": 9.9, "centre_eV": -4.66, "lower_mark_eV": -5.8, "upper_mark_eV": -2.6}, "W 5d": {"electrons_per_atom": 3.0, "centre_eV": -4.73, "lower_mark_eV": -6.4, "upper_mark_eV": -2.1}, "O 2p": {"electrons_per_atom": 5.1, "centre_eV": -3.04, "lower_mark_eV": -6.1, "upper_mark_eV": -0.7}}, "shares_within_0.3_eV_of_the_valence_band_top_percent": {"O 2p": 79, "Zn 3d": 9, "Cu 3d": 8, "W 5d": 1, "the rest": 3}, "shares_within_0.3_eV_of_the_conduction_band_bottom_percent": {"Cu 3d": 58, "O 2p": 25, "W 5d": 11, "the rest": 6}, "shares_of_the_highest_filled_state_percent": {"O 2p": 78, "Cu 3d": 11, "Zn 3d": 9, "W 5d": 1, "the rest": 3}, "shares_of_the_lowest_empty_state_percent": {"Cu 3d": 55, "O 2p": 22, "W 5d": 16, "the rest": 6}}, "ground_state": {"method": "r²SCAN+U", "program": "our DFT code", "energy_above_hull_meV_per_atom": 78, "magnetic_order": "antiferromagnetic"}, "notes_on_the_results": {"notes": ["The remaining notes are on the crystal's structure and ground state.", "The electrons with a U may settle in several states, and this is the lowest that a search found in this cell."]}, "run_times": {"this_property": ["Our DFT code, r²SCAN+U single point with density of states (20 atoms, 108 k-points, 1,008-point k-mesh for the density of states, spin-polarised): 3.2 min on 16 vCPUs (AMD EPYC)."]}}